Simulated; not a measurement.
{"series": "exchange with a surface group, as the face changes (reaction: NH₃(g) + H* → NH₂* + H₂(g); crystal: GaN; cover of the other sites: none; other atom's group: H; at a surface Ga atom)", "what_changes": "the face", "about": "These values are gathered from the members' own records, and the series may have further members that aren't given here. A pair of members is compared in the methods that have both. The methods disagree on it if two put it in opposite orders, each by more than any stated margin, and it's otherwise too close to tell if one is within that margin. Signs are counted likewise. A percentage is null where the mean size is within the margin. Agreement between methods doesn't show that they're right.", "quantities": [{"quantity": "the adsorption energy, in eV", "methods_and_checks": ["Plane-wave PAW DFT on slabs in the DFT code, with no zero-point terms. A learned potential proposed the structures, r²SCAN+rVV10 converged them, and any other method is a single point on those. This sort of step hasn't been checked against measurements. Where 17 of our saddles' energies from the gas were set against experiments, mostly for small molecules on silicon and metals, r²SCAN+rVV10 was off by 0.38 eV on average (70% of their mean size), and too low in 16. On the same structures the error was 0.30 eV (55%) in rev-vdW-DF2, 0.28 eV (51%) in RPBE. RPBE has no dispersion term, so can put a state that dispersion binds, as it does a large adsorbed molecule, far too high. The methods' agreement is therefore also counted without it."], "members": [{"member": "(10-10)", "r²SCAN+rVV10": -1.73, "HSE06-D3(BJ)": -1.72, "rev-vdW-DF2": -1.57, "RPBE": -1.08, "ωB97M-V": -1.7}, {"member": "(11-20)", "note": "Its own record lists a doubt. Its path starts with one bond already parted, for which no saddle was located. In its lowest product the fragment is on a neighbouring Ga atom, and the group's own site is bare, so the reaction energy includes any difference between those sites.", "r²SCAN+rVV10": -1.92, "HSE06-D3(BJ)": -1.92, "rev-vdW-DF2": -1.76, "RPBE": -1.22, "ωB97M-V": -1.89}], "agreement": {"margin": 0.03, "all methods but RPBE": {"on_each_member's_sign": {"agree": 2, "disagree": 0}, "on_each_pair's_order": {"agree": 1, "disagree": 0}}, "all methods": {"on_each_member's_sign": {"agree": 2, "disagree": 0}, "on_each_pair's_order": {"agree": 1, "disagree": 0}}, "HSE06-D3(BJ) against r²SCAN+rVV10": {"on_each_member's_sign": {"agree": 2, "disagree": 0}, "on_each_pair's_order": {"agree": 1, "disagree": 0}, "mean_difference": 0.005, "mean_absolute_difference_as_percent_of_the_mean_size": 0.3, "mean_absolute_difference_in_changes_between_members_as_percent_of_their_mean_size": 5.3}, "rev-vdW-DF2 against r²SCAN+rVV10": {"on_each_member's_sign": {"agree": 2, "disagree": 0}, "on_each_pair's_order": {"agree": 1, "disagree": 0}, "mean_difference": 0.16, "mean_absolute_difference_as_percent_of_the_mean_size": 8.8, "mean_absolute_difference_in_changes_between_members_as_percent_of_their_mean_size": 0.0}, "ωB97M-V against r²SCAN+rVV10": {"on_each_member's_sign": {"agree": 2, "disagree": 0}, "on_each_pair's_order": {"agree": 1, "disagree": 0}, "mean_difference": 0.03, "mean_absolute_difference_as_percent_of_the_mean_size": 1.6, "mean_absolute_difference_in_changes_between_members_as_percent_of_their_mean_size": 0.0}, "RPBE against r²SCAN+rVV10": {"on_each_member's_sign": {"agree": 2, "disagree": 0}, "on_each_pair's_order": {"agree": 1, "disagree": 0}, "mean_difference": 0.675, "mean_absolute_difference_as_percent_of_the_mean_size": 37.0, "mean_absolute_difference_in_changes_between_members_as_percent_of_their_mean_size": 26.3}}}, {"quantity": "the reaction energy, in eV", "methods_and_checks": ["Plane-wave PAW DFT on slabs in the DFT code, with no zero-point terms. A learned potential proposed the structures, r²SCAN+rVV10 converged them, and any other method is a single point on those. This sort of step hasn't been checked against measurements. Where 17 of our saddles' energies from the gas were set against experiments, mostly for small molecules on silicon and metals, r²SCAN+rVV10 was off by 0.38 eV on average (70% of their mean size), and too low in 16. On the same structures the error was 0.30 eV (55%) in rev-vdW-DF2, 0.28 eV (51%) in RPBE. RPBE has no dispersion term, so can put a state that dispersion binds, as it does a large adsorbed molecule, far too high. The methods' agreement is therefore also counted without it."], "members": [{"member": "(10-10)", "r²SCAN+rVV10": -0.26, "HSE06-D3(BJ)": -0.14, "rev-vdW-DF2": -0.27, "RPBE": 0.0, "ωB97M-V": -0.18}, {"member": "(11-20)", "note": "Its own record lists a doubt. In its lowest product the fragment is on a neighbouring Ga atom, and the group's own site is bare, so the reaction energy includes any difference between those sites.", "r²SCAN+rVV10": -0.32, "HSE06-D3(BJ)": -0.27, "rev-vdW-DF2": -0.29, "RPBE": -0.02, "ωB97M-V": -0.28}], "agreement": {"margin": 0.03, "all methods but RPBE": {"on_each_member's_sign": {"agree": 2, "disagree": 0}, "on_each_pair's_order": {"agree": 0, "disagree": 0, "too_close_to_tell": 1}}, "all methods": {"on_each_member's_sign": {"agree": 0, "disagree": 0, "too_close_to_tell": 2}, "on_each_pair's_order": {"agree": 0, "disagree": 0, "too_close_to_tell": 1}}, "HSE06-D3(BJ) against r²SCAN+rVV10": {"on_each_member's_sign": {"agree": 2, "disagree": 0}, "on_each_pair's_order": {"agree": 1, "disagree": 0}, "mean_difference": 0.085, "mean_absolute_difference_as_percent_of_the_mean_size": 29.3, "mean_absolute_difference_in_changes_between_members_as_percent_of_their_mean_size": 116.7}, "rev-vdW-DF2 against r²SCAN+rVV10": {"on_each_member's_sign": {"agree": 2, "disagree": 0}, "on_each_pair's_order": {"agree": 0, "disagree": 0, "too_close_to_tell": 1}, "mean_difference": 0.01, "mean_absolute_difference_as_percent_of_the_mean_size": 6.9, "mean_absolute_difference_in_changes_between_members_as_percent_of_their_mean_size": 66.7}, "ωB97M-V against r²SCAN+rVV10": {"on_each_member's_sign": {"agree": 2, "disagree": 0}, "on_each_pair's_order": {"agree": 1, "disagree": 0}, "mean_difference": 0.06, "mean_absolute_difference_as_percent_of_the_mean_size": 20.7, "mean_absolute_difference_in_changes_between_members_as_percent_of_their_mean_size": 66.7}, "RPBE against r²SCAN+rVV10": {"on_each_member's_sign": {"agree": 0, "disagree": 0, "too_close_to_tell": 2}, "on_each_pair's_order": {"agree": 0, "disagree": 0, "too_close_to_tell": 1}, "mean_difference": 0.28, "mean_absolute_difference_as_percent_of_the_mean_size": 96.6, "mean_absolute_difference_in_changes_between_members_as_percent_of_their_mean_size": 66.7}}}]}